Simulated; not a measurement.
{"formula": "Sc3OS", "space_group": "Cmcm", "property": "relaxed structure and formation energy", "method": {"name": "r²SCAN", "program": "dft", "known_error": "On compounds other than oxides and halides in our tests, it missed measured formation enthalpies by 0.06 eV per atom and volumes by 1.6% on average. Its competing phases and elements may have used any of our builds. Put on one zero, their energies agreed within 0.13 meV per atom in nine of ten, but about one magnetic run in fifty ended in another state."}, "notes": ["A learned potential took the relaxation's first steps, and DFT finished it. No distortion of lower symmetry was looked for, except any that an order of spins or orbitals brings, so the crystal may be unstable against one.", "The hull is built from a list of measured and predicted phases of these elements, in the same method. Most of those were relaxed by a learned potential and then loosely by DFT, which in a few left the potential's cell as it was.", "In our tests the cohesive energies of 22 transition metals missed by 0.4 eV per atom on average, and a compound carries its elements' errors in proportion.", "The states at the Fermi level are averaged over about 0.1 eV.", "A label such as Sc1 counts that element's sites, in the structure's order.", "The formation energy is relative to hcp Sc (ferromagnetic in r²SCAN, unlike the real metal; the moments lower that metal by about 40 meV per Sc atom), O₂ molecules and orthorhombic S₈.", "Our list of phases has no other structure of this formula, so none was compared."], "structure": {"cell": {"a": 3.329, "b": 19.465, "c": 5.064}, "sites": [["Sc", "4c", 0, 0.0415, 0.25], ["Sc", "4c", 0, 0.1941, 0.25], ["Sc", "4c", 0, 0.3977, 0.25], ["O", "4c", 0, 0.6204, 0.25], ["S", "4c", 0, 0.7962, 0.25]], "relaxed_in": "r²SCAN", "before_relaxation": {"source": "a calculated one from the Alexandria database", "space_group": "Cmcm", "cell": {"a": 3.341, "b": 19.567, "c": 5.073}, "sites": [["Sc", "4c", 0, 0.0412, 0.25], ["Sc", "4c", 0, 0.1942, 0.25], ["Sc", "4c", 0, 0.3972, 0.25], ["O", "4c", 0, 0.6193, 0.25], ["S", "4c", 0, 0.7962, 0.25]]}}, "values": {"formation_energy_eV_per_atom": -2.058, "energy_above_hull_meV_per_atom": 77, "cohesive_energy_eV_per_atom": 5.63, "band_gap_eV": 0.0, "states_at_fermi_level_per_eV_per_atom": 0.42, "unenhanced_sommerfeld_coefficient_mJ_per_K2_per_mol_of_atoms": 0.99, "density_g_per_cm3": 3.7, "volume_Å3_per_atom": 16.41, "magnetic_order": "none", "dimensions_of_bonding": 3, "is_polar": false, "nearest_neighbours_Å": {"Sc–O": 2.2, "Sc–S": 2.54}, "neighbours": {"Sc1": "2 O at 2.26 Å (95° apart) and 11 Sc at 2.97 to 3.33 Å", "Sc2": "2 O at 2.20 Å (98° apart), 4 S (2 at 2.54 and 2 at 2.59 Å) and 7 Sc (1 at 2.97, 2 at 3.33 and 4 at 3.52 Å) [ScO₂S₄ octahedron, angles 80 to 98°]", "Sc3": "2 O at 2.56 Å, 2 S at 2.58 Å and 12 Sc at 3.25 to 3.52 Å", "O": "6 Sc (2 at 2.20, 2 at 2.26 and 2 at 2.56 Å)", "S": "6 Sc (2 at 2.54, 2 at 2.58 and 2 at 2.59 Å)"}, "lowest_mixture_of_other_formulas": [{"formula": "ScS", "space_group": "P6_3/mmc", "share_of_atoms": 0.4, "formation_energy_eV_per_atom": -2.123, "structure_is_by_analogy": true}, {"formula": "Sc2O3", "space_group": "Ia-3", "share_of_atoms": 0.333, "formation_energy_eV_per_atom": -3.857, "structure_is_from": "the Materials Project"}, {"formula": "Sc", "share_of_atoms": 0.267}], "energy_above_that_mixture_meV_per_atom": 77}, "notes_on_the_results": {"notes": ["Through its 2 O, Sc1 shares an edge with 1 Sc, and corners with 8 Sc (Sc–O–Sc 85 to 178°). Through its 2 O and 4 S, Sc2 shares edges with 12 Sc, and corners with 6 Sc (Sc–O/S–Sc 171 to 180°). Through its 2 O and 2 S, Sc3 shares edges with 5 Sc, and corners with 10 Sc (Sc–O/S–Sc 80 to 180°).", "No lower state came from starting with parallel spins."]}, "run_times": {"relaxation_and_ground_state": ["The learned potential PET-MAD, first guess at the structure, which DFT may not use (10 atoms): 11 s on 4 vCPUs (AMD EPYC).", "r²SCAN single point, 5 runs (10 atoms): from 11 s (288 k-points, light settings) to 21 s (560 k-points) on 4 vCPUs (AMD EPYC), summing to 83 s.", "r²SCAN relaxation (10 atoms, 288 k-points, 6 steps): 13 s on 16 vCPUs (AMD EPYC).", "r²SCAN single point with band energies (10 atoms, 336 k-points, bands at 239 k-points): 10 s on 16 vCPUs (AMD EPYC).", "Together these used 12 vCPU-minutes."]}}